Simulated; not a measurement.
{"formula": "CsK2BAs2", "space_group": "C2/c", "property": "spin–orbit splittings at the band edges", "method": {"name": "r²SCAN with spin–orbit coupling", "program": "dft", "known_error": "In our tests on 11 semiconductors with no atom heavier than tellurium, r²SCAN's split-off energies were typically 5% under the measured ones (in Carrier and Wei, arXiv:cond-mat/0403409), while its gaps are usually too narrow, and its spin splittings have had only one test against measurement (Sakano et al., arXiv:1205.3005)."}, "notes": ["The bands, and so the gap, were made self-consistent with spin–orbit coupling, with no atom moved.", "The crystal has an inversion, which with time reversal keeps every level twofold, so no band's spins are split.", "Coordinates of k are in the reciprocal axes of the conventional cell.", "The remaining notes are on the crystal's structure and ground state.", "The gap in r²SCAN+rVV10 is typically 20 to 30% too narrow, by our tests."], "structure": {"cell": {"a": 10.238, "b": 8.921, "c": 9.317, "beta": 110.17}, "sites": [["Cs", "4e", 0, 0.156, 0.25], ["K", "8f", 0.2022, 0.4522, 0.9834], ["B", "4e", 0, 0.7708, 0.25], ["As", "8f", 0.1376, 0.2312, 0.6605]], "relaxed_in": "r²SCAN+rVV10", "starting_structure": "a calculated one, made by putting other elements into a structure from the Materials Project or the Crystallography Open Database and relaxing it with the learned potential PET-OMat"}, "values": {"r²SCAN_gap_without_the_coupling_eV": 1.88, "r²SCAN_gap_with_the_coupling_eV": 1.87, "valence_top_at": "zone-boundary point k = (1, 0, 0)", "conduction_bottom_at": "Γ", "valence_spin_splitting_meV": 0, "valence_spin_splitting_coefficient_α_eV_Å": 0, "conduction_spin_splitting_meV": 0, "conduction_spin_splitting_coefficient_α_eV_Å": 0}, "ground_state": {"method": "r²SCAN+rVV10", "program": "dft", "energy_above_hull_meV_per_atom": 10, "magnetic_order": "none"}, "notes_on_the_results": {"notes": ["Without the coupling, neither edge is a threefold level that lies clear of the other bands, so no split-off energy is given."]}, "run_times": {"this_property": ["r²SCAN single point (12 atoms, 30 k-points): 13 s on 4 vCPUs (Intel Xeon).", "r²SCAN single point (12 atoms, 128 k-points): 12 s on 16 vCPUs (Intel Xeon).", "r²SCAN single point with band energies (12 atoms, 30 k-points, bands at 78 k-points): 22 s on 16 vCPUs (Intel Xeon).", "r²SCAN single point with band energies, 2 runs (12 atoms, 30 k-points): 17 s (bands at 9 k-points) and 23 s (bands at 21 k-points) on 4 vCPUs (Intel Xeon).", "r²SCAN+SOC single point with band energies (12 atoms, 30 k-points, with a search for the band edges over many further k-points): 28 s on 16 vCPUs (Intel Xeon).", "Together these used 20 vCPU-minutes."]}}